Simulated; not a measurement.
{"formula": "C10H19Cl2N5O2", "space_group": "P2_1", "property": "relaxed structure and formation energy", "method": {"name": "r²SCAN+rVV10", "program": "dft", "known_error": "On molecular and organic crystals with hydrogen in our tests, none with a Hubbard U, it put 14 formation energies 0.1 eV per atom below their measured enthalpies, and made volumes 5% too small, on average. Its competing phases and elements may have used any of our builds. Put on one zero, their energies agreed within 0.13 meV per atom in nine of ten, but about one magnetic run in fifty ended in another state."}, "notes": ["The hull is built from a list of measured and predicted phases of these elements, in the same method. Most of those were relaxed by a learned potential and then loosely by DFT, which in a few left the potential's cell as it was.", "The formation energy leaves out zero-point energy, which matters with so much hydrogen, and in our tests those of compounds rich in N–H bonds lay 0.06 to 0.19 eV per atom below their measured enthalpies.", "The cohesive energy is relative to free atoms, and not to free molecules.", "An organic compound can lie far above the hull and still keep, since its bonds change only over high barriers.", "The groups are judged by their atoms' distances, and leave out bonds to metals.", "A label such as C1 counts that element's sites, in the structure's order.", "The formation energy is relative to graphite, H₂ molecules, O₂ molecules, N₂ molecules and Cl₂ molecules.", "Our list of phases has no other structure of this formula, so none was compared.", "In a crystal of molecules, the gap in r²SCAN+rVV10 was typically 35 to 45% narrower than by G₀W₀ in our tests."], "values": {"formation_energy_eV_per_atom": -0.358, "energy_above_hull_meV_per_atom": 134, "cohesive_energy_eV_per_atom": 4.4, "band_gap_eV": 4.84, "gap_is_direct": true, "least_direct_gap_eV": 4.84, "density_g_per_cm3": 1.43, "volume_Å3_per_atom": 9.54, "magnetic_order": "none", "covalent_groups_of_non_metals_per_formula_unit": {"C10H19N5O2": 1}, "dimensions_of_bonding": 0, "is_polar": true, "nearest_neighbours_Å": {"H–N": 1.02, "C–H": 1.08, "C–O": 1.23, "C–C": 1.37, "H–Cl": 2.02}, "neighbours": {"C1": "2 H at 1.09 Å (107° apart) and 2 C at 1.48 and 1.54 Å (C–C–C 113°)", "C2": "2 C at 1.37 and 1.48 Å and 1 N at 1.38 Å", "C3": "1 H at 1.08 Å, 1 C at 1.37 Å and 1 N at 1.37 Å (C–C–N 107°)", "C4 and C6": "1 O at 1.23 to 1.24 Å, 1 N at 1.33 to 1.34 Å (O–C–N 123 to 124°) and 1 C at 1.52 Å", "C5 and C9": "2 H at 1.09 Å (108 to 109° apart), 1 N at 1.44 to 1.45 Å and 1 C at 1.52 to 1.54 Å (N–C–C 112 to 117°)", "C7": "1 H at 1.09 Å, 1 N at 1.48 Å and 2 C at 1.52 Å", "C8": "3 H at 1.09 Å and 1 C at 1.52 Å", "C10": "1 H at 1.08 Å and 2 N at 1.33 Å (N–C–N 108°)", "H1, H2, H4, H6, H8, H9, H12, H13, H15, H16, H17 and H18": "1 C at 1.08 to 1.09 Å", "H3, H7 and H14": "1 N at 1.04 Å, facing 1 Cl at 2.02 to 2.20 Å (N–H···Cl 161 to 168°)", "H5, H11 and H19": "1 N at 1.02 to 1.03 Å, facing 1 Cl at 2.27 to 2.36 Å (N–H···Cl 148 to 165°)", "H10": "1 N at 1.04 Å, facing 1 O at 1.65 Å (N–H···O 169°)", "O1 and O2": "1 C at 1.23 to 1.24 Å", "N1": "3 H (1 at 1.03 and 2 at 1.04 Å) and 1 C at 1.48 Å", "N2, N3, N4 and N5": "1 H at 1.02 to 1.04 Å and 2 C at 1.33 to 1.45 Å (C–N–C 110 to 122°)", "Cl1": "3 H (1 at 2.20, 1 at 2.27 and 1 at 2.31 Å)", "Cl2": "1 H at 2.02 Å"}, "lowest_mixture_of_other_formulas": [{"formula": "NH4Cl", "space_group": "P-43m", "share_of_atoms": 0.316, "formation_energy_eV_per_atom": -0.706, "structure_is_from": "the Materials Project"}, {"formula": "C", "share_of_atoms": 0.25}, {"formula": "NH3·H2O", "space_group": "Pbca", "share_of_atoms": 0.184, "formation_energy_eV_per_atom": -0.675}, {"formula": "NH4CH2O2N", "space_group": "Ibam", "share_of_atoms": 0.145, "formation_energy_eV_per_atom": -0.731, "structure_is_from": "the Materials Project"}, {"formula": "NH3", "space_group": "P2_13", "share_of_atoms": 0.105, "formation_energy_eV_per_atom": -0.365, "structure_is_from": "the Materials Project"}], "energy_above_that_mixture_meV_per_atom": 134}, "structure": {"cell": {"a": 7.462, "b": 7.329, "c": 13.774, "beta": 105.79}, "sites": [["C", "2a", 0.0245, 0, 0.1529], ["C", "2a", 0.1191, 0.3546, 0.8726], ["C", "2a", 0.1566, 0.2171, 0.814], ["C", "2a", 0.2098, 0.5443, 0.4378], ["C", "2a", 0.2222, 0.9274, 0.1628], ["C", "2a", 0.2602, 0.605, 0.2059], ["C", "2a", 0.279, 0.5787, 0.5506], ["C", "2a", 0.292, 0.3998, 0.608], ["C", "2a", 0.2962, 0.4576, 0.2864], ["C", "2a", 0.3438, 0.182, 0.967], ["H", "2a", 0.008, 0.6076, 0.9041], ["H", "2a", 0.0212, 0.0616, 0.2246], ["H", "2a", 0.0128, 0.6453, 0.563], ["H", "2a", 0.0945, 0.1817, 0.7361], ["H", "2a", 0.1389, 0.8258, 0.542], ["H", "2a", 0.1564, 0.3328, 0.5918], ["H", "2a", 0.1913, 0.7274, 0.6566], ["H", "2a", 0.1701, 0.374, 0.2708], ["H", "2a", 0.2341, 0.8755, 0.0906], ["H", "2a", 0.2425, 0.4079, 0.0305], ["H", "2a", 0.2875, 0.8108, 0.309], ["H", "2a", 0.3228, 0.0377, 0.1874], ["H", "2a", 0.3421, 0.4253, 0.6888], ["H", "2a", 0.3416, -0.01, 0.8525], ["H", "2a", 0.3879, 0.3085, 0.5849], ["H", "2a", 0.4142, 0.6468, 0.5692], ["H", "2a", 0.4085, 0.3724, 0.2744], ["H", "2a", 0.4512, 0.1332, 0.0312], ["H", "2a", 0.4779, 0.5189, 0.4325], ["O", "2a", 0.0416, 0.5342, 0.3961], ["O", "2a", 0.2235, 0.5592, 0.1159], ["N", "2a", 0.1448, 0.7027, 0.5793], ["N", "2a", 0.238, 0.3286, 0.9675], ["N", "2a", 0.2702, 0.7791, 0.235], ["N", "2a", 0.2959, 0.1134, 0.8743], ["N", "2a", 0.3423, 0.5186, 0.39], ["Cl", "2a", 0.2498, 0.0068, 0.438], ["Cl", "2a", 0.3594, 0.7318, 0.805]], "relaxed_in": "r²SCAN+rVV10", "before_relaxation": {"source": "a measured one from the Crystallography Open Database", "space_group": "P2_1", "cell": {"a": 7.586, "b": 7.408, "c": 13.767, "beta": 105.34}, "sites": [["C", "2a", 0.0264, 0, 0.1557], ["C", "2a", 0.114, 0.3553, 0.8714], ["C", "2a", 0.1509, 0.2159, 0.8159], ["C", "2a", 0.213, 0.5482, 0.4394], ["C", "2a", 0.2215, 0.9308, 0.1645], ["C", "2a", 0.2665, 0.6108, 0.2082], ["C", "2a", 0.2782, 0.5826, 0.5524], ["C", "2a", 0.2887, 0.4055, 0.6098], ["C", "2a", 0.3047, 0.4649, 0.2885], ["C", "2a", 0.3372, 0.1916, 0.9681], ["H", "2a", 0.0031, 0.5959, 0.8962], ["H", "2a", 0.0219, 0.0544, 0.2207], ["H", "2a", 0.0326, 0.6528, 0.5657], ["H", "2a", 0.0923, 0.1919, 0.7472], ["H", "2a", 0.1377, 0.8111, 0.5453], ["H", "2a", 0.1666, 0.3515, 0.5959], ["H", "2a", 0.1819, 0.7301, 0.6477], ["H", "2a", 0.1967, 0.3846, 0.276], ["H", "2a", 0.2305, 0.8886, 0.0978], ["H", "2a", 0.2399, 0.409, 0.0179], ["H", "2a", 0.3002, 0.8079, 0.3018], ["H", "2a", 0.3095, 0.0309, 0.1862], ["H", "2a", 0.3346, 0.4286, 0.6822], ["H", "2a", 0.3381, 0.0169, 0.8599], ["H", "2a", 0.3716, 0.3224, 0.5883], ["H", "2a", 0.4015, 0.6407, 0.5689], ["H", "2a", 0.4087, 0.3914, 0.2801], ["H", "2a", 0.4298, 0.1496, 0.0243], ["H", "2a", 0.4605, 0.5481, 0.4251], ["O", "2a", 0.049, 0.5372, 0.3969], ["O", "2a", 0.2352, 0.5662, 0.1186], ["N", "2a", 0.1446, 0.7062, 0.5805], ["N", "2a", 0.2338, 0.3362, 0.9666], ["N", "2a", 0.269, 0.7827, 0.237], ["N", "2a", 0.2895, 0.1153, 0.8776], ["N", "2a", 0.3463, 0.5257, 0.3923], ["Cl", "2a", 0.25, 0.0111, 0.4405], ["Cl", "2a", 0.3563, 0.7375, 0.8068]]}}, "measured": ["Measured at 100 K: a = 7.586 Å, b = 7.408 Å, c = 13.767 Å and β = 105.34° (Selmeczi et al., Acta Crystallographica E, 2012; COD 2234997). The relaxed volume is 2.9% smaller. In the measured cell, the relaxed fractional coordinates put every atom but H within 0.09 Å of its measured place, and every H within 0.24 Å. A measured place of H is often rough, above all where it was found with X-rays, which hardly see H and put it too near the atom that it is bonded to."], "notes_on_the_results": {"notes": ["DFT reaches this structure both by itself and after a learned potential has taken the relaxation's first steps. No distortion of lower symmetry was looked for, except any that an order of spins or orbitals brings, so the crystal may be unstable against one.", "The strongest bonds, judged by their lengths, form separate C₁₀H₁₉O₂N₅ groups and single Cl atoms, and the shortest contact between those is H–O at 1.65 Å. That joins two of one kind of part, and not parts of different kinds. Between atoms other than H it is O–N at 2.68 Å.", "No moments survive from a start with parallel spins.", "The band gap is direct, at the zone-boundary point k = (0.5, 0, −0.5). The conduction bands are as low at the zone-boundary point k = (0.5, 0, 0), to within 0.01 eV. Here k is in the reciprocal axes of the conventional cell."]}, "run_times": {"relaxation_and_ground_state": ["The learned potential PET-MAD, first guess at the structure, which DFT may not use (76 atoms): 56 s on 4 vCPUs (AMD EPYC).", "r²SCAN+rVV10 single point, 2 runs (76 atoms, 12 k-points, spin-polarised): 26 to 27 s each on 16 vCPUs (Intel Xeon).", "r²SCAN+rVV10 relaxation, 3 runs (76 atoms): from 28 s (12 k-points, 12 steps) to 31 s (12 k-points, 13 steps) on 16 vCPUs (AMD EPYC), summing to 88 s.", "r²SCAN+rVV10 single point with band energies, 2 runs (76 atoms, 12 k-points): 24 s (bands at 39 k-points) and 36 s (bands at 61 k-points) on 16 vCPUs (AMD EPYC).", "Together these used 57 vCPU-minutes."]}}